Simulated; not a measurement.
{"film": "amorphous In–Ga oxide (In:Ga = 1:5)", "defect": "one added H", "method": "Plane-wave PAW DFT in VASP 6.6.1, with the potentials In_d, Ga_d_GW, Zn, O and H, at 450 eV, in a periodic amorphous cell of about 72 metal atoms, made self-consistent at the one k-point (¼, ¼, ¼). Each run begins with a rough one in PBEsol, which in a charged cell gives a BRMIX warning, as it starts from neutral atoms. Every run is a single point at a structure that r²SCAN relaxed in our DFT code, in a cell that a learned potential had quenched. A defect's structure is a minimum from a search about one site. It needn't be the lowest there, nor its charge the stable one. The cell has one defect for about 100 O, and a uniform background cancels any charge. Its O are matched to the perfect film's by the least movement, which also names any vacant site, and a distance from the defect is from the nearest of that site and its H. r²SCAN and LAK are meta-GGAs, and HSE06 is a screened hybrid. A quadrupole coupling, as NMR sees it, is C_Q = eQV_zz/h, where V_zz is the largest principal value in size of the electric field gradient at the nucleus, with the atoms at rest and no spin. η is that tensor's asymmetry, from 0 to 1, and near 1 the sign of C_Q means little. Q is 2.85783 for ²H, −25.58 for ¹⁷O, 772 for ¹¹⁵In, 107 for ⁷¹Ga and 122 for ⁶⁷Zn, in mb (Pyykkö, Mol. Phys. 116, 1328, 2018), the last good to 8%. The cores are frozen, so their polarisation is left out. The atoms described are any H, any hydroxyl's O, the nearest metal to any H on metal and, where electrons are trapped, the nearby metal or pair of metals whose spheres gain most s electrons in r²SCAN. Beside an H, those must also match the metals that hold the electrons in our DFT code. If that leaves no O or no metal, the most changed one is added, which is that within 4 Å whose 1s level the defect moves most, up or down. In, Ga and Zn count as bonded to O within 2.65, 2.35 and 2.5 Å, and to H within 2.45, 2.2 and 2.25, and H to O within 1.3.", "film's_making": "The film is modelled by 8 cubic, periodic and stoichiometric cells of 180 atoms, with no surface and no hydrogen of their own. A learned potential cooled each from a melt, at 10 K/ps from 1,900 to 700 K, at no pressure. r²SCAN relaxed the cells to zero pressure, though a cube keeps a shear stress of about 1 GPa, and aged them: it put a vacancy (neutral, and +2) or a proton at each O, or a hydride beside each metal atom, relaxed, undid that and relaxed again, and kept any form that was over 0.04 eV lower with no O–O or metal–metal bond. A wider search can still find lower ones. A sputtered or ALD film isn't made so, and its structure may differ.", "known_errors": "Against PySCF's r²SCAN with all electrons in 11 small molecules, the gradients at In, Ga and Zn were on average 10 to 12% too small with the usual potentials, and 2 to 4% with semicore ones, which free the next s and p shells. With either they were about 4% too small at O, and 3% too large at H. In four cells of amorphous InGaZnO₄, semicore potentials raised In's by 10%, Ga's by 9% and Zn's by 4%. No value here is corrected for that. In five defects' cells with the usual potentials, a cutoff of 600 eV or four k-points moved an element's in r²SCAN by under 1% on average. No larger cell was tried, and no second code has repeated a film.", "lab_check": "Against seven measured couplings of Zn, Ga and O in crystalline oxides and hydroxides, r²SCAN's median miss was 20%, which misses our bar of 15%, LAK's 20% and HSE06's 18%. r²SCAN's were 20 to 26% too small at three Ga, 43% at the one Zn, and up to 17% too large at three O. With semicore potentials, which we tried afterwards, its median miss was 18%. We found none at In or H, or in a film.", "series": "Quadrupole couplings: added H atoms in amorphous In–Ga oxide (In:Ga = 1:5)", "cell": {"name": "cell 7, site 94", "atoms_with_no_defect": "In12 Ga60 O108", "side_Å": 12.94, "film's_density_g/cm³": 5.5}, "charge": "+1", "hydrogen_is": "a hydroxyl", "atoms_within_4_Å_of_the_defect_or_described_below,_by_their_numbers_in_this_cell,_xyz_in_Å": "H 180: 0.00 0.00 0.00; O 164: 0.62 0.09 0.75; O 81: -0.89 -0.33 -1.44; Ga 29: -2.30 0.17 -0.12; O 83: -1.50 1.79 0.09; In 9: 2.35 0.04 -0.50; O 95: -1.95 -1.01 1.22; Ga 70: -0.33 -0.92 2.34; In 7: -0.12 2.13 1.60; O 86: 1.23 1.65 -1.72; Ga 40: -0.06 -1.90 -2.01; Ga 51: -0.30 1.03 -2.65; O 94: 0.39 -2.58 1.62; O 116: 1.79 -1.51 -2.04; O 103: -0.81 0.82 3.08; O 99: 1.77 2.69 0.87; O 159: 2.94 -1.98 0.51; O 157: 1.39 -0.82 3.24; Ga 46: 1.23 3.37 -0.77; O 178: 0.19 -3.56 -1.23; O 171: -1.41 2.48 -2.53; Ga 16: 2.21 -2.23 2.28; Ga 37: -0.59 -3.87 0.75", "nuclei": [{"nucleus": "²H of atom 180", "is": "a hydroxyl's H", "neighbours_(and_how_many_O_each_metal_has)": "nearest O at 0.980 and 1.73 Å; its O has Ga at 2.10 Å (6 O), In at 2.13 Å (6 O), In at 2.33 Å (5 O)", "C_Q_MHz": {"r²SCAN": 0.236, "LAK": 0.235, "HSE06": 0.238}, "η": {"r²SCAN": 0.13, "LAK": 0.13, "HSE06": 0.12}}, {"nucleus": "¹⁷O of atom 164", "is": "a hydroxyl's O", "neighbours_(and_how_many_O_each_metal_has)": "Ga at 2.10 Å (6 O), In at 2.13 Å (6 O), In at 2.33 Å (5 O); H at 0.980 Å", "from_the_defect_Å": 0.98, "in_the_perfect_film": "Ga at 1.93 Å (6 O), In at 2.04 Å (6 O), In at 2.13 Å (5 O)", "moved_from_there_Å": 0.15, "in_the_perfect_film_in_r²SCAN": {"C_Q_MHz": -5.18, "η": 0.95}, "C_Q_MHz": {"r²SCAN": 5.17, "LAK": 5.21, "HSE06": 5.25}, "η": {"r²SCAN": 0.72, "LAK": 0.87, "HSE06": 0.68}}, {"nucleus": "¹¹⁵In of atom 7", "is": "the most changed metal within 4 Å", "neighbours": "O at 2.07, 2.09, 2.10, 2.11 and 2.33 Å; nearest metal Ga at 2.99 Å", "from_the_defect_Å": 2.66, "in_the_perfect_film": "O at 2.08, 2.11, 2.12, 2.13 and 2.13 Å; nearest metal Ga at 3.00 Å", "moved_from_there_Å": 0.16, "in_the_perfect_film_in_r²SCAN": {"C_Q_MHz": 161, "η": 0.15}, "C_Q_MHz": {"r²SCAN": 221, "LAK": 217, "HSE06": 231}, "η": {"r²SCAN": 0.31, "LAK": 0.32, "HSE06": 0.32}}], "other_atoms_within_4_Å": {"columns": "the atom (and its neighbours), its distance from the defect in Å, C_Q in MHz in the perfect film in r²SCAN, the same here in r²SCAN, LAK and HSE06, and η here in r²SCAN", "rows": ["O 81 (Ga3) 1.73 6.76 5.55 5.34 5.67 0.20", "Ga 29 (4 O) 2.31 17.5 27.0 27.1 28.0 0.05", "O 83 (InGa2) 2.33 5.68 5.74 5.38 5.95 0.36", "In 9 (6 O) 2.40 -281 -234 -231 -246 0.94", "O 95 (Ga3) 2.52 4.10 4.53 4.26 4.69 0.67", "Ga 70 (6 O) 2.53 -4.0 13.3 13.5 13.8 0.45", "O 86 (In2Ga2) 2.68 -2.13 -2.05 -1.98 -2.05 0.67", "Ga 40 (4 O) 2.77 22.1 21.6 21.4 22.2 0.58", "Ga 51 (4 O) 2.86 -14.8 -16.5 -16.7 -17.3 0.22", "O 94 (Ga3) 3.07 5.67 5.76 5.40 5.97 0.80", "O 116 (In3Ga) 3.10 -2.19 -2.23 -2.15 -2.25 0.48", "O 103 (In2Ga) 3.29 4.23 4.77 4.41 5.03 0.28", "O 99 (InGa2) 3.34 3.57 3.91 3.68 4.04 0.09", "O 159 (In2Ga2) 3.58 2.64 -2.57 -2.49 -2.62 0.71", "O 157 (Ga3) 3.62 -5.20 5.00 -4.64 5.25 0.97", "Ga 46 (4 O) 3.66 25.9 26.3 26.4 27.0 0.60", "O 178 (InGa3) 3.78 2.54 2.48 2.37 2.50 0.91", "O 171 (Ga3) 3.82 5.62 5.57 5.20 5.79 0.62", "Ga 16 (5 O) 3.89 -10.2 -9.4 -9.5 9.8 1.00", "Ga 37 (5 O) 3.99 28.6 28.5 29.1 29.7 0.21"]}, "run_times": ["r²SCAN ground state, with core levels and field gradients, in VASP, 2 runs (180 to 181 atoms): 568 to 712 s each on 16 vCPUs (AMD EPYC, Intel Xeon).", "LAK ground state, with core levels and field gradients, in VASP (181 atoms): 929 s on 16 vCPUs (AMD EPYC).", "HSE06 ground state, with core levels and field gradients, in VASP (181 atoms): 3,755 s on 16 vCPUs (Intel Xeon)."]}